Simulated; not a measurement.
{"formula": "RhNpRuO6", "space_group": "P-31c", "property": "effective masses", "method": {"name": "r²SCAN without spin–orbit coupling or phonons, as the bare bands' conductivity masses, averaged over each edge's carriers at 300 K", "program": "The DFT code and BoltzTraP2 26.3.1"}, "notes": ["A carrier's mass is the harmonic mean over directions.", "The distance to the next band is the least at one k-point, among the states within 0.1 eV of the edge.", "The masses are averaged over magnetic domains.", "The moments are held in their order, which a real crystal may have lost at 300 K. Another order, even of nearly the same energy, can halve or double a heavy mass.", "In reality an actinide's 5f bands are much changed by spin–orbit coupling and by correlation, which are left out, so the figures for any edge that is made of them are only a rough guide.", "The remaining notes are on the crystal's structure and ground state.", "A partly filled 5f shell has several states in r²SCAN, and a calculation can end in one that is up to 0.1 eV per atom above the lowest, with another gap and another ranking of the magnetic orders.", "The ground state's moments on neptunium are the spins alone, without the orbital moments that spin–orbit coupling brings. The real moments on neptunium, and their order, may be quite different, or they may vanish.", "r²SCAN puts the filled 5f levels of neptunium too high and the empty ones too low, so the real gap may be much wider than r²SCAN's, as it was by 1.5 to 2 eV in our tests of three dioxides.", "The magnetic orders were compared without spin–orbit coupling, which is strong on Ru, and can change which is lowest.", "r²SCAN can choose the wrong magnetic order, or give one to a crystal that really has none."], "caution": "Some of these results are doubtful; see the notes after them.", "values": {"electron_mass_mₑ": 5.6, "electron_masses_by_direction_mₑ": {"in the ab plane": 8.3, "along c": 3.5}, "electron_density_of_states_mass_mₑ": 8.3, "effective_density_of_conduction_states_at_300_K_per_cm3": 6e+20, "distance_to_the_next_conduction_band_of_its_spin_eV": 0.07, "hole_mass_mₑ": 3.5, "hole_masses_by_direction_mₑ": {"in the ab plane": 4.0, "along c": 2.7}, "hole_density_of_states_mass_mₑ": 3.7, "effective_density_of_valence_states_at_300_K_per_cm3": 1.8e+20, "distance_to_the_next_valence_band_of_its_spin_eV": 0.03}, "structure": {"cell": {"a": 5.131, "c": 9.005}, "sites": [["Rh", "2c", "1/3", "2/3", 0.25], ["Np", "2d", "2/3", "1/3", 0.25], ["Ru", "2b", 0, 0, 0], ["O", "12i", 0.0081, 0.3309, 0.1242]], "relaxed_in": "r²SCAN", "starting_structure": "a calculated one from the Alexandria database"}, "ground_state": {"method": "r²SCAN", "program": "dft", "energy_above_hull_meV_per_atom": 80, "magnetic_order": "antiferromagnetic"}, "notes_on_the_results": {"notes": ["The gap of these bands, 0.36 eV, is well under HSE06's, 1.50, but HSE06 can overstate the gaps of such compounds, so either may be the nearer.", "The real crystal may be a metal, without these band edges.", "The magnetic cell is twice as large as the crystal's primitive cell. That folds the bands, so the next band can be the same one, brought from another wavevector.", "The remaining notes are on the crystal's structure and ground state.", "The ground state's band edges weren't searched for again with spin–orbit coupling, so its gap with that may be too wide."], "on_the_method": {"known_error": "We have no test on magnets or on bands as narrow as its electrons' and holes', whose masses depend strongly on the functional, and whose real carriers often hop as small polarons."}}, "run_times": {"this_property": ["r²SCAN single point with band energies, 7 runs (36 atoms, 128 k-points, spin-polarised): from 1.8 min (bands at 12 k-points) to 7.7 min (bands at 275 k-points) on 16 vCPUs (Intel Xeon), summing to 37 min.", "BoltzTraP2, band interpolation and Boltzmann transport (36 atoms, 12 bands, 567 irreducible k-points): 19 s on 4 vCPUs (AMD EPYC).", "Together these used 9.9 vCPU-hours."]}}